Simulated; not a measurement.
{"formula": "PdAgZn4", "space_group": "F-43m", "property": "Bader charges", "method": {"name": "r²SCAN, with Bader's analysis of the density", "program": "our DFT code", "known_error": "In our tests on over 100 crystals, our DFT code's and VASP's mean charges of an element differed by 0.01 e in the median, and by about 0.3 e at most, in perchlorates, where our DFT code's match a calculation with all the electrons."}, "notes": ["A Bader charge is not an oxidation state: in a salt it's usually smaller, and in an alloy it also counts how the atoms share the space.", "Our own script averages the atoms' charges, and gives any maximum of the density on a bond between two like atoms of a non-metal or metalloid to those atoms.", "Electrons between the atoms, as in an electride, count as an atom's unless the density has a maximum there."], "structure": {"cell": {"a": 7.015}, "sites": [["Pd", "4a", 0, 0, 0], ["Ag", "4c", 0.25, 0.25, 0.25], ["Zn", "16e", 0.6252, 0.6252, 0.6252]], "relaxed_in": "r²SCAN", "starting_structure": "a calculated one from the Alexandria database"}, "values": {"mean_charges_e": {"Pd": -0.42, "Ag": -0.05, "Zn": 0.12}, "mean_basin_volumes_Å3": {"Pd": 18.6, "Ag": 17.3, "Zn": 12.6}}, "ground_state": {"method": "r²SCAN", "program": "our DFT code", "energy_above_hull_meV_per_atom": 82, "magnetic_order": "none"}, "run_times": {"this_property": ["Our DFT code, r²SCAN single point with Bader charges (6 atoms, 1,024 k-points): 22 s on 4 vCPUs (Intel Xeon)."]}}